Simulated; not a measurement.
{"formula": "VBO3", "space_group": "R-3c", "property": "a calculation that gave no result", "of": {"calculation": "a search for hops corrected by DFT", "settings": {"ion": "V", "by": "vacancy", "directions": 1}}, "method": {"name": "a search for hops corrected by DFT, for the crystal as relaxed in r²SCAN+U (U = 1 eV on V)", "program": "UPET 0.3.1, and the DFT code"}, "notes": ["The remaining notes are on the crystal's structure and ground state.", "The measured crystal that matches it was made under high pressure, and may be only metastable at normal pressure.", "In our tests on oxides, the gap in r²SCAN with a U missed measured ones by 0.5 eV on average, and was about as often too wide as too narrow.", "r²SCAN+U can choose the wrong magnetic order, or give one to a crystal that really has none."], "structure": {"cell": {"a": 4.628, "c": 14.55}, "sites": [["V", "6b", 0, 0, 0], ["B", "6a", 0, 0, 0.25], ["O", "18e", 0.2976, 0, 0.25]], "relaxed_in": "r²SCAN+U (U = 1 eV on V)", "starting_structure": "a measured one from the Crystallography Open Database"}, "ground_state": {"method": "r²SCAN+U", "program": "dft", "energy_above_hull_meV_per_atom": 0, "magnetic_order": "ferromagnetic"}, "notes_on_the_results": {"notes": ["No barrier is given for V by vacancies, since DFT didn't settle the saddle in 10 steps from the learned potential's structure. The search ran in the learned potential PET-OMat, in a supercell of 80 atoms that repeats every 9.3 Å, with the crystal's lattice held. The vacancy is made by removing V³⁺, against a uniform background charge. A real vacancy may take a lower charge than that. Energies are counted from the vacancy's lowest form, and the potential's values, with the same correction for the cell's size, are in brackets. Those values and all of the potential's other figures below come from structures that the potential relaxed and DFT didn't. The hop calculated in r²SCAN+U is one of 3.61 Å along ⟨2 −2 1⟩, with its saddle at 3.42 eV (3.06). DFT's steps broke off before they had settled the saddle at 3.42 eV, so that energy is only the last step's, and is no result. The potential's own energies, on structures that it relaxed and DFT didn't, give 3.06 eV. Taken as they stand, DFT's give a path in all three directions at 3.42 eV, which includes −0.23 eV for the cell's size, from structures that the potential relaxed and DFT didn't. That figure comes from a run that broke down, so it is no result. For such a defect a potential can be much farther from DFT than for a simple ion in a salt. In the supercell the potential has 3.29 eV for the saddle that limits its own easiest path, and on the same structures, with no atom moved, a second potential, MACE-MPA-0, has 2.84 eV."]}, "run_times": {"this_calculation": ["The learned potential PET-OMat, relaxations and nudged elastic bands for a vacancy's hops, then single points of the smaller cell in MACE-MPA-0 (79 atoms, at least 1 path, minima and saddles relaxed again with 319 atoms): 7.5 min on 16 vCPUs (AMD EPYC).", "The learned potential PET-OMat, finite-difference Hessian to precondition DFT's steps, 2 runs (79 atoms): 38 to 41 s each on 4 vCPUs (Intel Xeon).", "r²SCAN+U single point, 14 runs (79 atoms, 1 k-point, spin-polarised, charged cell): 42 to 69 s each on 4 vCPUs (AMD EPYC), summing to 12 min.", "Together these used 2.9 vCPU-hours."]}}